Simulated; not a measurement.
{"formula": "PrNiO3", "space_group": "Pnma", "property": "magnetic ordering temperature, exchange couplings and magnons", "method": {"name": "r²SCAN linear response, with a classical Monte Carlo", "program": "Our DFT code and UppASD 6.0.2"}, "notes": ["The spins are turned slightly, with all the electrons free to relax, and the energy is mapped on E = −Σ J e·e over pairs of unit vectors, so a positive J favours parallel spins.", "The response leaves out the U with which the crystal was relaxed.", "The Curie–Weiss temperature is much rougher than an ordering temperature, and can have the wrong sign where couplings compete.", "A coupling's neighbours are the number of such pairs that an atom of its first site has, on average.", "The remaining notes are on the crystal's structure and ground state.", "Pr is calculated as trivalent, with its 4f electrons held in the core, so their moment and levels are left out. Its PAW file is pslibrary's, regenerated with an added f projector that was set by agreement with VASP.", "r²SCAN+U can choose the wrong magnetic order, or give one to a crystal that really has none."], "caution": "Some of these results are doubtful; see the notes after them.", "structure": {"cell": {"a": 5.386, "b": 7.661, "c": 5.454}, "sites": [["Pr", "4c", 0.0267, 0.25, 0.494], ["Ni", "4a", 0, 0, 0], ["O", "4c", 0.4946, 0.25, 0.5675], ["O", "8d", 0.2261, 0.537, 0.727]], "relaxed_in": "r²SCAN+U (U = 2.4 eV on Ni)", "starting_structure": "a measured one from the Crystallography Open Database"}, "values": {"curie_temperature_without_4f_moments_K": 438, "mean_field_temperature_without_4f_moments_K": 732, "curie_weiss_temperature_without_4f_moments_K": 732, "model_keeps_the_order": true, "magnon_bandwidth_meV": 957, "spin_wave_stiffness_meV_Å2": 463, "exchange_stiffness_pJ_per_m": 3.3, "mean_spins_with_what_they_induce_μB": {"Ni": 1.0}, "chief_couplings": [{"pair": "Ni–Ni", "distance_Å": 3.83, "neighbours": 6, "J_meV": 40.1}, {"pair": "Ni–Ni", "distance_Å": 5.39, "neighbours": 2, "J_meV": -3.0}, {"pair": "Ni–Ni", "distance_Å": 5.42, "neighbours": 8, "J_meV": -2.6}, {"pair": "Ni–Ni", "distance_Å": 5.45, "neighbours": 2, "J_meV": -3.5}, {"pair": "Ni–Ni", "distance_Å": 7.66, "neighbours": 6, "J_meV": -3.2}]}, "ground_state": {"method": "r²SCAN+U", "program": "our DFT code", "energy_above_hull_meV_per_atom": 0, "magnetic_order_without_4f_moments": "ferromagnetic"}, "notes_on_the_results": {"notes": ["An oxide or a halide without a gap is often a false metal, whose couplings can be far from the real crystal's.", "In this calculation it is a metal. The 4f spins of Pr are left out, since those electrons are held in the core. So these results are for the other spins alone. In the real crystal the 4f spins couple to those, which can change the order, its temperature and its magnons, most where the other spins' own couplings are weak.", "All of one atom's couplings add up to: Ni +189 meV. The model fades them out between 12 and 24 Å, and each sum is of the faded ones, though the chief couplings are given whole.", "In the model this order is stable against every small turn, so no spiral, canting or other order lies lower.", "Moments this small change their size as they turn, which the model leaves out, so the temperatures may be wrong by a factor of two or more.", "The magnons are from linear spin-wave theory without anisotropy. The higher magnons would be broadened by the electrons' spin flips. The model holds these small moments at a fixed size, so its magnons may be far off.", "The response is on a k-mesh of 567 points, with a smearing of 0.1 eV.", "A metal's distant couplings converge slowly. In our test on 142 metals of up to 16 atoms, by the force theorem, a k-mesh 1.5 times as fine, with the couplings faded out by 36 Å, changed the mean-field temperature by a median 1%. It changed those stiffnesses and magnon speeds that we would give as values by a median 3%, and one in ten by over 14%, and it reversed the order's stability against small turns in 9 of the metals.", "The remaining notes are on the crystal's structure and ground state.", "The crystal comes out as a metal with its U, which suits insulators: a U favours moments, and an order of charges or orbitals that would open a gap can be missed."]}, "run_times": {"this_property": ["Our DFT code, r²SCAN single point (20 atoms, 72 k-points, spin-polarised, light settings): 32 s on 4 vCPUs (AMD EPYC).", "Our DFT code, r²SCAN single point with exchange couplings (20 atoms, 567 k-points, spin-polarised): 6.6 min on 16 vCPUs (Intel Xeon).", "UppASD, classical Heisenberg Monte Carlo temperature scan with the model's ground state and spin waves (4 spins and 2,040 couplings per cell, supercells of some thousands of spins): 5.0 min on 2 vCPUs (Intel Xeon).", "Together these used 2.0 vCPU-hours."]}}